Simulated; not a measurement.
{"formula": "C12H9CoO4", "space_group": "C2/c", "property": "effective masses", "method": {"name": "r²SCAN+rVV10 without spin–orbit coupling or phonons, as the bare bands' conductivity masses, averaged over each edge's carriers at 300 K", "program": "The DFT code and BoltzTraP2 26.3.1"}, "notes": ["A carrier's mass is the harmonic mean over directions.", "The distance to the next band is the least at one k-point, among the states within 0.1 eV of the edge.", "A density-of-states mass gives the effective density of states at 300 K, and can lie under the conductivity mass where a band isn't parabolic.", "Coordinates of k are in the reciprocal axes of the conventional cell.", "The remaining notes are on the crystal's structure and ground state.", "The gap in r²SCAN+rVV10 is typically 20 to 30% too narrow, by our tests."], "caution": "Some of these results are doubtful; see the notes after them.", "structure": {"cell": {"a": 7.208, "b": 10.742, "c": 12.162, "beta": 94.15}, "sites": [["Co", "4c", 0.25, 0.25, 0], ["H", "4e", 0, 0.0463, 0.25], ["H", "8f", 0.0409, 0.2791, 0.3657], ["H", "8f", 0.1159, 0.2298, 0.5844], ["H", "8f", 0.1297, 0.3586, 0.8042], ["H", "8f", 0.1546, 0.0084, 0.0529], ["C", "8f", 0.0152, 0.2953, 0.5482], ["C", "8f", 0.025, 0.3203, 0.0662], ["C", "8f", 0.1129, 0.365, 0.8915], ["C", "8f", 0.1771, 0.4064, 0.0763], ["C", "8f", 0.22, 0.0547, 0.8181], ["C", "8f", 0.2299, 0.4345, 0.9679], ["O", "8f", 0.116, 0.0424, 0.3269], ["O", "8f", 0.2372, 0.1154, 0.7336]], "relaxed_in": "r²SCAN+rVV10", "starting_structure": "a measured one from the Crystallography Open Database"}, "values": {"electron_mass_mₑ": 2.4, "electron_masses_by_direction_mₑ": {"along b": 1.3, "at 2° from the normal to the bc plane": 2.5, "at 2° from c": 23}, "electron_density_of_states_mass_mₑ": 4.5, "effective_density_of_conduction_states_at_300_K_per_cm3": 2.4e+20, "conduction_bottom_at": "zone-boundary point k = (0, 1, 0)", "distance_to_the_next_conduction_band_eV": 0.0, "hole_mass_mₑ": 9.5, "hole_masses_by_direction_mₑ": {"at 8° from [10−1]": 8.2, "across that direction": 10}, "hole_density_of_states_mass_mₑ": 5.9, "effective_density_of_valence_states_at_300_K_per_cm3": 3.6e+20, "valence_top_at": "zone-boundary point k = (0, 1, 0)", "distance_to_the_next_valence_band_eV": 0.0}, "ground_state": {"method": "r²SCAN+rVV10", "program": "dft", "energy_above_hull_meV_per_atom": 222, "magnetic_order": "none"}, "notes_on_the_results": {"notes": ["The remaining notes are on the crystal's structure and ground state.", "Its volume ends 6% smaller than in the measured structure from which it began. The calculation leaves out thermal and zero-point expansion."], "on_the_method": {"known_error": "We have no test on bands as narrow as its holes', whose masses depend strongly on the functional, and whose real carriers often hop as small polarons."}}, "run_times": {"this_property": ["r²SCAN+rVV10 single point with band energies, 6 runs (52 atoms, 24 k-points): from 12 s (bands at 17 k-points) to 53 s (bands at 320 k-points) on 16 vCPUs (AMD EPYC), summing to 3.7 min.", "BoltzTraP2, band interpolation and Boltzmann transport (52 atoms, 13 bands, 527 irreducible k-points): 26 s on 4 vCPUs (AMD EPYC).", "Together these used 60 vCPU-minutes."]}}